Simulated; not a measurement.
{"formula": "CrH", "space_group": "P6_3/mmc", "property": "the elastic constants, and the bulk, shear and Young's moduli", "method": {"name": "small strains, starting from the crystal as relaxed in OFR2", "program": "VASP 6.6.1", "run_in": "OFR2", "as_run": ["VASP strained the relaxed crystal, in OFR2."], "in_general": "The cell is strained slightly along each independent direction, its atoms are relaxed, and the elastic constants are read from the stresses, in the ground state's own method and magnetic order. The moduli are Hill's means for a dense polycrystal at 0 K. They say how a perfect crystal gives at first, and nothing of when it yields or breaks. Our DFT code, VASP or ABINIT gives the forces and stresses, and our own scripts fit the constants to them. Outside our DFT code they also relax the atoms, and they correct VASP's stress for its cutoff."}, "notes": ["VASP strained the relaxed crystal, in OFR2."], "structure": {"cell": {"a": 2.646, "c": 4.305}, "sites": [["Cr", "2c", "1/3", "2/3", 0.25], ["H", "2a", 0, 0, 0]], "relaxed_in": "OFR2", "starting_structure": "a calculated one from the Alexandria database"}, "values": {"bulk_modulus_in_GPa": 270, "shear_modulus_in_GPa": 165, "Young's_modulus_in_GPa": 410}, "notes_on_the_results": {"notes": ["Elastic constants in GPa (atoms relaxed under strains of about 2%, x along a and y in the plane of a and b): C₁₁ = 458, C₁₂ = 188, C₁₃ = 160, C₃₃ = 497, C₄₄ = 199.", "A polycrystal, by Hill's mean: bulk modulus 270 GPa, shear modulus 165 GPa, Young's modulus 410 GPa, Poisson's ratio 0.25."]}, "run_times": {"this_calculation": ["The learned potential PET-OMat, finite-difference Hessian to precondition DFT's relaxation, 4 runs (4 atoms): 1 to 13 s each on 4 vCPUs (AMD EPYC), summing to 25 s.", "VASP, OFR2 relaxation in a fixed cell for the elastic constants, 2 runs (4 atoms, 13,328 k-points, 1 step): 63 to 70 s each on 16 vCPUs (Intel Xeon).", "VASP, OFR2 relaxation in a fixed cell for the elastic constants, 2 runs (4 atoms, 13,328 k-points, 3 steps): 9.7 to 12 min each on 32 vCPUs (AMD EPYC).", "Together these used 12 vCPU-hours."]}}